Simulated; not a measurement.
{"formula": "Mn2(CO3)3", "space_group": "P-1", "property": "band gap", "method": {"name": "HSE06, without phonons or spin–orbit coupling", "program": "dft", "known_error": "In our tests on 44 magnetic insulators of 3d metals, HSE06 missed the measured gap, mostly an edge of absorption, by 0.7 eV on average, and was usually too wide."}, "notes": ["Whether the gap is direct is judged in the zone of the magnetic cell, which is twice as large as the crystal's primitive cell and folds its bands.", "The remaining notes are on the crystal's structure and ground state.", "r²SCAN+U can choose the wrong magnetic order, or give one to a crystal that really has none."], "values": {"band_gap_eV": 2.47, "gap_type": "indirect, but nearly direct", "least_direct_gap_eV": 2.48, "sizes_of_the_largest_moments_within_atomic_spheres_μB": {"Mn": 3.34}}, "structure": {"cell": {"a": 7.262, "b": 7.89, "c": 7.868, "alpha": 60.18, "beta": 84.7, "gamma": 89.64}, "sites": [["Mn", "2i", 0.0392, 0.174, 0.1612], ["Mn", "2i", 0.4603, 0.1697, 0.1677], ["C", "2i", 0.2403, 0.0774, 0.8731], ["C", "2i", 0.2539, 0.5388, 0.0861], ["C", "2i", 0.2559, 0.868, 0.5437], ["O", "2i", 0.0891, 0.8132, 0.6279], ["O", "2i", 0.0932, 0.0511, 0.812], ["O", "2i", 0.1048, 0.6225, 0.0562], ["O", "2i", 0.2333, 0.1621, 0.9791], ["O", "2i", 0.2515, 0.3482, 0.1579], ["O", "2i", 0.2648, 0.9859, 0.3538], ["O", "2i", 0.3979, 0.8079, 0.6302], ["O", "2i", 0.4009, 0.0396, 0.8267], ["O", "2i", 0.4129, 0.6215, 0.0623]], "relaxed_in": "r²SCAN+U (U = 1.7 eV on Mn)", "starting_structure": "a calculated one from the Alexandria database"}, "ground_state": {"method": "r²SCAN+U", "program": "dft", "energy_above_hull_meV_per_atom": 62, "band_gap_eV": 1.01, "magnetic_order": "antiferromagnetic"}, "run_times": {"this_property": ["HSE06 single point with band energies (56 atoms, 12 k-points, bands at 6 k-points, spin-polarised): 2.1 min on 32 vCPUs (AMD EPYC)."]}}